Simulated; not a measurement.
{"formula": "Ni2V2O7", "space_group": "P2_1/c", "property": "infrared spectrum", "method": {"name": "r²SCAN+U (U = 2.4 eV on Ni and 1 eV on V), from the harmonic vibrations at Γ and the Born charges, with those charges from Berry phases, and with the electronic permittivity in HSE06", "program": "dft", "known_error": "In our tests of r²SCAN on 200 measured infrared and Raman lines of 41 crystals, half of the frequencies were within 1.6% and nine in ten within 7%, soft ones worst, but no intensity was compared with a measurement; none of those tests was on a magnet."}, "notes": ["In our tests HSE06's electronic permittivity was 5% below the measured one in MnO, and 7 to 25% below PBEsol+U's in four oxides.", "By symmetry, the optical modes are 33Ag + 33Bg, seen in Raman spectra alone; and 32Au + 31Bu, seen in infrared spectra alone.", "The lines are at their harmonic, transverse frequencies. Stability away from Γ wasn't calculated. Intensities are areas, averaged over directions and for a mole of the formula as it's written. A relative one has the largest as 100, and is null where symmetry forbids the line. Brackets give the direction of the field that is absorbed. Only the main shares of the kinetic energy are given. A line with no motion named may still stretch bonds.", "The remaining notes are on the crystal's structure and ground state.", "In our tests on oxides of divalent Mn or Ni, the gap in r²SCAN with a U was mostly too narrow, by up to 1.8 eV.", "r²SCAN+U can choose the wrong magnetic order, or give one to a crystal that really has none."], "caution": "The crystal's structure or ground state is in some doubt; see the notes after the results.", "structure": {"cell": {"a": 6.533, "b": 8.295, "c": 9.36, "beta": 99.97}, "sites": [["Ni", "4e", 0.1464, 0.1215, 0.4633], ["Ni", "4e", 0.3035, 0.1127, 0.1792], ["V", "4e", 0.1942, 0.0191, 0.8128], ["V", "4e", 0.3621, 0.7404, 0.0314], ["O", "4e", 0.0282, 0.0836, 0.2477], ["O", "4e", 0.1466, 0.6206, 0.9932], ["O", "4e", 0.1692, 0.1308, 0.9599], ["O", "4e", 0.2558, 0.1416, 0.6813], ["O", "4e", 0.3207, 0.6257, 0.6519], ["O", "4e", 0.3962, 0.6305, 0.3762], ["O", "4e", 0.4272, 0.1261, 0.3949]], "relaxed_in": "r²SCAN+U (U = 2.4 eV on Ni and 1 eV on V)", "starting_structure": "a measured one from the Crystallography Open Database"}, "values": {"infrared_active_lines": 63, "strongest_line_cm-1": 792, "its_intensity_km_per_mol": 1866, "total_intensity_km_per_mol": 8919, "highest_polar_longitudinal_frequency_cm-1": 1000, "lines": [{"frequency_cm-1": 111, "symmetry": "Bu (⊥ b)", "relative_intensity": 0, "raman_active": false, "kinetic_energy": "Ni 50%, O 27%, V 22%"}, {"frequency_cm-1": 113, "symmetry": "Bg", "relative_intensity": null, "raman_active": true, "kinetic_energy": "Ni 45%, V 28%, O 28%"}, {"frequency_cm-1": 114, "symmetry": "Au (∥ b)", "relative_intensity": 0, "raman_active": false, "kinetic_energy": "Ni 37%, O 32%, V 31%"}, {"frequency_cm-1": 117, "symmetry": "Ag", "relative_intensity": null, "raman_active": true, "kinetic_energy": "Ni 58%, O 26%, V 16%"}, {"frequency_cm-1": 122, "symmetry": "Ag", "relative_intensity": null, "raman_active": true, "kinetic_energy": "O 49%, Ni 37%"}, {"frequency_cm-1": 123, "symmetry": "Ag", "relative_intensity": null, "raman_active": true, "kinetic_energy": "O 39%, V 38%, Ni 23%"}, {"frequency_cm-1": 127, "symmetry": "Au (∥ b)", "relative_intensity": 0, "raman_active": false, "kinetic_energy": "Ni 50%, V 26%, O 24%"}, {"frequency_cm-1": 133, "symmetry": "Bg", "relative_intensity": null, "raman_active": true, "kinetic_energy": "V 44%, O 41%, Ni 15%"}, {"frequency_cm-1": 135, "symmetry": "Bg", "relative_intensity": null, "raman_active": true, "kinetic_energy": "V 45%, O 42%", "motion": "shifts V₂O₇ groups"}, {"frequency_cm-1": 138, "symmetry": "Au (∥ b)", "relative_intensity": 0, "raman_active": false, "kinetic_energy": "Ni 54%, O 32%"}, {"frequency_cm-1": 144, "symmetry": "Bg", "relative_intensity": null, "raman_active": true, "kinetic_energy": "Ni 50%, O 45%"}, {"frequency_cm-1": 147, "symmetry": "Bu (⊥ b)", "relative_intensity": 0, "raman_active": false, "kinetic_energy": "O 46%, V 36%, Ni 18%"}, {"frequency_cm-1": 150, "symmetry": "Ag", "relative_intensity": null, "raman_active": true, "kinetic_energy": "O 41%, Ni 39%, V 20%"}, {"frequency_cm-1": 158, "symmetry": "Ag", "relative_intensity": null, "raman_active": true, "kinetic_energy": "O 53%, V 27%, Ni 20%"}, {"frequency_cm-1": 160, "symmetry": "Au (∥ b)", "relative_intensity": 0, "raman_active": false, "kinetic_energy": "V 53%, O 43%"}, {"frequency_cm-1": 169, "symmetry": "Bg", "relative_intensity": null, "raman_active": true, "kinetic_energy": "Ni 54%, O 31%, V 16%"}, {"frequency_cm-1": 172, "symmetry": "Ag", "relative_intensity": null, "raman_active": true, "kinetic_energy": "Ni 38%, V 33%, O 29%"}, {"frequency_cm-1": 173, "symmetry": "Au (∥ b)", "relative_intensity": 0, "raman_active": false, "kinetic_energy": "Ni 46%, O 36%, V 17%"}, {"frequency_cm-1": 174, "symmetry": "Bu (⊥ b)", "relative_intensity": 0, "raman_active": false, "kinetic_energy": "O 45%, Ni 39%, V 16%"}, {"frequency_cm-1": 175, "symmetry": "Ag", "relative_intensity": null, "raman_active": true, "kinetic_energy": "Ni 38%, V 34%, O 29%", "motion": "shifts V₂O₇ groups"}, {"frequency_cm-1": 179, "symmetry": "Au (∥ b)", "relative_intensity": 0, "raman_active": false, "kinetic_energy": "O 46%, Ni 38%, V 17%"}, {"frequency_cm-1": 181, "symmetry": "Bu (⊥ b)", "relative_intensity": 0, "raman_active": false, "kinetic_energy": "O 40%, Ni 32%, V 28%"}, {"frequency_cm-1": 185, "symmetry": "Bg", "relative_intensity": null, "raman_active": true, "kinetic_energy": "Ni 61%, O 25%"}, {"frequency_cm-1": 187, "symmetry": "Bg", "relative_intensity": null, "raman_active": true, "kinetic_energy": "Ni 50%, V 29%, O 21%"}, {"frequency_cm-1": 188, "symmetry": "Ag", "relative_intensity": null, "raman_active": true, "kinetic_energy": "O 37%, V 33%, Ni 30%"}, {"frequency_cm-1": 197, "symmetry": "Bu (⊥ b)", "relative_intensity": 0, "raman_active": false, "kinetic_energy": "Ni 60%, O 34%"}, {"frequency_cm-1": 198, "symmetry": "Bg", "relative_intensity": null, "raman_active": true, "kinetic_energy": "Ni 55%, O 29%, V 16%"}, {"frequency_cm-1": 203, "symmetry": "Au (∥ b)", "relative_intensity": 0, "raman_active": false, "kinetic_energy": "Ni 70%, O 23%"}, {"frequency_cm-1": 205, "symmetry": "Ag", "relative_intensity": null, "raman_active": true, "kinetic_energy": "Ni 60%, O 22%, V 18%"}, {"frequency_cm-1": 211, "symmetry": "Bu (⊥ b)", "relative_intensity": 1, "raman_active": false, "kinetic_energy": "O 49%, V 26%, Ni 25%"}, {"frequency_cm-1": 217, "symmetry": "Bg", "relative_intensity": null, "raman_active": true, "kinetic_energy": "O 56%, Ni 28%, V 16%"}, {"frequency_cm-1": 219, "symmetry": "Au (∥ b)", "relative_intensity": 0, "raman_active": false, "kinetic_energy": "O 50%, Ni 37%"}, {"frequency_cm-1": 219, "symmetry": "Bu (⊥ b)", "relative_intensity": 1, "raman_active": false, "kinetic_energy": "Ni 60%, O 25%, V 16%"}, {"frequency_cm-1": 224, "symmetry": "Bu (⊥ b)", "relative_intensity": 0, "raman_active": false, "kinetic_energy": "O 46%, Ni 30%, V 24%"}, {"frequency_cm-1": 229, "symmetry": "Ag", "relative_intensity": null, "raman_active": true, "kinetic_energy": "O 52%, Ni 27%, V 21%"}, {"frequency_cm-1": 231, "symmetry": "Bg", "relative_intensity": null, "raman_active": true, "kinetic_energy": "V 36%, Ni 32%, O 32%"}, {"frequency_cm-1": 233, "symmetry": "Au (∥ b)", "relative_intensity": 0, "raman_active": false, "kinetic_energy": "O 45%, V 40%"}, {"frequency_cm-1": 238, "symmetry": "Bg", "relative_intensity": null, "raman_active": true, "kinetic_energy": "O 64%, Ni 27%", "motion": "bends V₂O₇ groups"}, {"frequency_cm-1": 239, "symmetry": "Bu (⊥ b)", "relative_intensity": 4, "raman_active": false, "kinetic_energy": "O 51%, Ni 39%"}, {"frequency_cm-1": 240, "symmetry": "Ag", "relative_intensity": null, "raman_active": true, "kinetic_energy": "Ni 55%, O 33%"}, {"frequency_cm-1": 252, "symmetry": "Au (∥ b)", "relative_intensity": 3, "raman_active": false, "kinetic_energy": "O 59%, Ni 21%, V 20%"}, {"frequency_cm-1": 263, "symmetry": "Bu (⊥ b)", "relative_intensity": 3, "raman_active": false, "kinetic_energy": "O 51%, Ni 29%, V 20%"}, {"frequency_cm-1": 266, "symmetry": "Bg", "relative_intensity": null, "raman_active": true, "kinetic_energy": "O 78%", "motion": "bends V₂O₇ groups"}, {"frequency_cm-1": 268, "symmetry": "Bu (⊥ b)", "relative_intensity": 9, "raman_active": false, "kinetic_energy": "O 68%, Ni 23%"}, {"frequency_cm-1": 268, "symmetry": "Au (∥ b)", "relative_intensity": 2, "raman_active": false, "kinetic_energy": "O 53%, Ni 36%", "motion": "stretches Ni–O"}, {"frequency_cm-1": 277, "symmetry": "Ag", "relative_intensity": null, "raman_active": true, "kinetic_energy": "O 60%, Ni 33%", "motion": "bends V₂O₇ groups"}, {"frequency_cm-1": 281, "symmetry": "Au (∥ b)", "relative_intensity": 3, "raman_active": false, "kinetic_energy": "O 52%, Ni 41%"}, {"frequency_cm-1": 282, "symmetry": "Bg", "relative_intensity": null, "raman_active": true, "kinetic_energy": "O 44%, V 30%, Ni 26%"}, {"frequency_cm-1": 287, "symmetry": "Bu (⊥ b)", "relative_intensity": 5, "raman_active": false, "kinetic_energy": "O 53%, V 24%, Ni 23%", "motion": "bends V₂O₇ groups"}, {"frequency_cm-1": 287, "symmetry": "Bg", "relative_intensity": null, "raman_active": true, "kinetic_energy": "O 56%, Ni 33%"}, {"frequency_cm-1": 289, "symmetry": "Ag", "relative_intensity": null, "raman_active": true, "kinetic_energy": "O 51%, V 26%, Ni 23%", "motion": "stretches Ni–O"}, {"frequency_cm-1": 291, "symmetry": "Au (∥ b)", "relative_intensity": 2, "raman_active": false, "kinetic_energy": "O 76%", "motion": "bends V₂O₇ groups"}, {"frequency_cm-1": 297, "symmetry": "Bu (⊥ b)", "relative_intensity": 2, "raman_active": false, "kinetic_energy": "O 57%, V 23%, Ni 19%", "motion": "bends V₂O₇ groups"}, {"frequency_cm-1": 299, "symmetry": "Ag", "relative_intensity": null, "raman_active": true, "kinetic_energy": "O 61%, Ni 21%, V 18%", "motion": "bends V₂O₇ groups"}, {"frequency_cm-1": 302, "symmetry": "Au (∥ b)", "relative_intensity": 0, "raman_active": false, "kinetic_energy": "O 57%, Ni 24%, V 19%"}, {"frequency_cm-1": 303, "symmetry": "Bg", "relative_intensity": null, "raman_active": true, "kinetic_energy": "O 65%, Ni 20%", "motion": "bends V₂O₇ groups"}, {"frequency_cm-1": 305, "symmetry": "Bg", "relative_intensity": null, "raman_active": true, "kinetic_energy": "O 55%, Ni 25%, V 21%", "motion": "bends V₂O₇ groups"}, {"frequency_cm-1": 306, "symmetry": "Ag", "relative_intensity": null, "raman_active": true, "kinetic_energy": "O 69%, Ni 24%"}, {"frequency_cm-1": 310, "symmetry": "Au (∥ b)", "relative_intensity": 0, "raman_active": false, "kinetic_energy": "O 75%", "motion": "bends V₂O₇ groups"}, {"frequency_cm-1": 311, "symmetry": "Bu (⊥ b)", "relative_intensity": 2, "raman_active": false, "kinetic_energy": "O 80%", "motion": "bends V₂O₇ groups"}, {"frequency_cm-1": 315, "symmetry": "Ag", "relative_intensity": null, "raman_active": true, "kinetic_energy": "O 63%, Ni 20%, V 17%", "motion": "bends V₂O₇ groups"}, {"frequency_cm-1": 320, "symmetry": "Au (∥ b)", "relative_intensity": 0, "raman_active": false, "kinetic_energy": "O 64%, V 18%, Ni 18%", "motion": "bends V₂O₇ groups"}, {"frequency_cm-1": 326, "symmetry": "Bu (⊥ b)", "relative_intensity": 3, "raman_active": false, "kinetic_energy": "O 56%, Ni 22%, V 22%", "motion": "bends V₂O₇ groups"}, {"frequency_cm-1": 331, "symmetry": "Bg", "relative_intensity": null, "raman_active": true, "kinetic_energy": "O 77%", "motion": "stretches Ni–O"}, {"frequency_cm-1": 332, "symmetry": "Ag", "relative_intensity": null, "raman_active": true, "kinetic_energy": "O 81%", "motion": "bends V₂O₇ groups"}, {"frequency_cm-1": 337, "symmetry": "Ag", "relative_intensity": null, "raman_active": true, "kinetic_energy": "O 80%", "motion": "bends V₂O₇ groups"}, {"frequency_cm-1": 337, "symmetry": "Au (∥ b)", "relative_intensity": 3, "raman_active": false, "kinetic_energy": "O 87%", "motion": "bends V₂O₇ groups"}, {"frequency_cm-1": 345, "symmetry": "Bg", "relative_intensity": null, "raman_active": true, "kinetic_energy": "O 83%", "motion": "bends V₂O₇ groups"}, {"frequency_cm-1": 346, "symmetry": "Au (∥ b)", "relative_intensity": 3, "raman_active": false, "kinetic_energy": "O 85%", "motion": "bends V₂O₇ groups"}, {"frequency_cm-1": 353, "symmetry": "Bu (⊥ b)", "relative_intensity": 0, "raman_active": false, "kinetic_energy": "O 79%", "motion": "bends V₂O₇ groups"}, {"frequency_cm-1": 356, "symmetry": "Ag", "relative_intensity": null, "raman_active": true, "kinetic_energy": "O 80%", "motion": "bends V₂O₇ groups"}, {"frequency_cm-1": 363, "symmetry": "Bu (⊥ b)", "relative_intensity": 0, "raman_active": false, "kinetic_energy": "O 84%", "motion": "bends V₂O₇ groups"}, {"frequency_cm-1": 368, "symmetry": "Au (∥ b)", "relative_intensity": 0, "raman_active": false, "kinetic_energy": "O 78%", "motion": "bends V₂O₇ groups"}, {"frequency_cm-1": 369, "symmetry": "Ag", "relative_intensity": null, "raman_active": true, "kinetic_energy": "O 87%", "motion": "bends V₂O₇ groups"}, {"frequency_cm-1": 370, "symmetry": "Bu (⊥ b)", "relative_intensity": 4, "raman_active": false, "kinetic_energy": "O 87%", "motion": "bends V₂O₇ groups"}, {"frequency_cm-1": 372, "symmetry": "Bg", "relative_intensity": null, "raman_active": true, "kinetic_energy": "O 86%", "motion": "bends V₂O₇ groups"}, {"frequency_cm-1": 373, "symmetry": "Au (∥ b)", "relative_intensity": 5, "raman_active": false, "kinetic_energy": "O 87%", "motion": "bends V₂O₇ groups"}, {"frequency_cm-1": 379, "symmetry": "Bg", "relative_intensity": null, "raman_active": true, "kinetic_energy": "O 87%", "motion": "bends V₂O₇ groups"}, {"frequency_cm-1": 390, "symmetry": "Bu (⊥ b)", "relative_intensity": 4, "raman_active": false, "kinetic_energy": "O 86%", "motion": "bends V₂O₇ groups"}, {"frequency_cm-1": 401, "symmetry": "Bg", "relative_intensity": null, "raman_active": true, "kinetic_energy": "O 82%", "motion": "bends V₂O₇ groups"}, {"frequency_cm-1": 402, "symmetry": "Ag", "relative_intensity": null, "raman_active": true, "kinetic_energy": "O 89%", "motion": "bends V₂O₇ groups"}, {"frequency_cm-1": 404, "symmetry": "Au (∥ b)", "relative_intensity": 0, "raman_active": false, "kinetic_energy": "O 91%", "motion": "bends V₂O₇ groups"}, {"frequency_cm-1": 406, "symmetry": "Bu (⊥ b)", "relative_intensity": 1, "raman_active": false, "kinetic_energy": "O 91%", "motion": "bends V₂O₇ groups"}, {"frequency_cm-1": 416, "symmetry": "Bg", "relative_intensity": null, "raman_active": true, "kinetic_energy": "O 88%", "motion": "bends V₂O₇ groups"}, {"frequency_cm-1": 420, "symmetry": "Ag", "relative_intensity": null, "raman_active": true, "kinetic_energy": "O 92%", "motion": "bends V₂O₇ groups"}, {"frequency_cm-1": 422, "symmetry": "Ag", "relative_intensity": null, "raman_active": true, "kinetic_energy": "O 88%", "motion": "bends V₂O₇ groups"}, {"frequency_cm-1": 424, "symmetry": "Au (∥ b)", "relative_intensity": 0, "raman_active": false, "kinetic_energy": "O 85%", "motion": "bends V₂O₇ groups"}, {"frequency_cm-1": 427, "symmetry": "Bg", "relative_intensity": null, "raman_active": true, "kinetic_energy": "O 94%", "motion": "bends V₂O₇ groups"}, {"frequency_cm-1": 436, "symmetry": "Bu (⊥ b)", "relative_intensity": 9, "raman_active": false, "kinetic_energy": "O 83%", "motion": "bends V₂O₇ groups"}, {"frequency_cm-1": 437, "symmetry": "Bg", "relative_intensity": null, "raman_active": true, "kinetic_energy": "O 93%", "motion": "bends V₂O₇ groups"}, {"frequency_cm-1": 442, "symmetry": "Ag", "relative_intensity": null, "raman_active": true, "kinetic_energy": "O 94%", "motion": "bends V₂O₇ groups"}, {"frequency_cm-1": 445, "symmetry": "Bu (⊥ b)", "relative_intensity": 0, "raman_active": false, "kinetic_energy": "O 95%", "motion": "bends V₂O₇ groups"}, {"frequency_cm-1": 446, "symmetry": "Bg", "relative_intensity": null, "raman_active": true, "kinetic_energy": "O 94%", "motion": "bends V₂O₇ groups"}, {"frequency_cm-1": 456, "symmetry": "Ag", "relative_intensity": null, "raman_active": true, "kinetic_energy": "O 95%", "motion": "bends V₂O₇ groups"}, {"frequency_cm-1": 461, "symmetry": "Au (∥ b)", "relative_intensity": 2, "raman_active": false, "kinetic_energy": "O 91%", "motion": "bends V₂O₇ groups"}, {"frequency_cm-1": 468, "symmetry": "Bu (⊥ b)", "relative_intensity": 0, "raman_active": false, "kinetic_energy": "O 93%", "motion": "bends V₂O₇ groups"}, {"frequency_cm-1": 474, "symmetry": "Au (∥ b)", "relative_intensity": 0, "raman_active": false, "kinetic_energy": "O 91%", "motion": "bends V₂O₇ groups"}, {"frequency_cm-1": 578, "symmetry": "Ag", "relative_intensity": null, "raman_active": true, "kinetic_energy": "O 71%, V 29%", "motion": "stretches V–O symmetrically"}, {"frequency_cm-1": 580, "symmetry": "Bu (⊥ b)", "relative_intensity": 8, "raman_active": false, "kinetic_energy": "O 75%, V 25%", "motion": "stretches V–O symmetrically"}, {"frequency_cm-1": 594, "symmetry": "Au (∥ b)", "relative_intensity": 2, "raman_active": false, "kinetic_energy": "O 71%, V 29%", "motion": "stretches V–O symmetrically"}, {"frequency_cm-1": 601, "symmetry": "Bg", "relative_intensity": null, "raman_active": true, "kinetic_energy": "O 71%, V 29%", "motion": "stretches V–O symmetrically"}, {"frequency_cm-1": 631, "symmetry": "Ag", "relative_intensity": null, "raman_active": true, "kinetic_energy": "O 74%, V 26%", "motion": "stretches V–O antisymmetrically"}, {"frequency_cm-1": 644, "symmetry": "Bg", "relative_intensity": null, "raman_active": true, "kinetic_energy": "O 75%, V 25%", "motion": "stretches V–O antisymmetrically"}, {"frequency_cm-1": 651, "symmetry": "Bu (⊥ b)", "relative_intensity": 42, "raman_active": false, "kinetic_energy": "O 75%, V 25%", "motion": "stretches V–O antisymmetrically"}, {"frequency_cm-1": 664, "symmetry": "Au (∥ b)", "relative_intensity": 63, "raman_active": false, "kinetic_energy": "O 74%, V 25%", "motion": "stretches V–O antisymmetrically"}, {"frequency_cm-1": 790, "symmetry": "Au (∥ b)", "relative_intensity": 40, "raman_active": false, "kinetic_energy": "O 67%, V 33%", "motion": "stretches V–O antisymmetrically"}, {"frequency_cm-1": 791, "symmetry": "Ag", "relative_intensity": null, "raman_active": true, "kinetic_energy": "O 71%, V 29%", "motion": "stretches V–O antisymmetrically"}, {"frequency_cm-1": 792, "symmetry": "Bu (⊥ b)", "relative_intensity": 100, "raman_active": false, "kinetic_energy": "O 67%, V 33%", "motion": "stretches V–O antisymmetrically"}, {"frequency_cm-1": 795, "symmetry": "Bg", "relative_intensity": null, "raman_active": true, "kinetic_energy": "O 69%, V 30%", "motion": "stretches V–O antisymmetrically"}, {"frequency_cm-1": 797, "symmetry": "Bu (⊥ b)", "relative_intensity": 77, "raman_active": false, "kinetic_energy": "O 65%, V 35%", "motion": "stretches V–O antisymmetrically"}, {"frequency_cm-1": 806, "symmetry": "Ag", "relative_intensity": null, "raman_active": true, "kinetic_energy": "O 64%, V 36%", "motion": "stretches V–O antisymmetrically"}, {"frequency_cm-1": 817, "symmetry": "Ag", "relative_intensity": null, "raman_active": true, "kinetic_energy": "O 69%, V 31%", "motion": "stretches V–O antisymmetrically"}, {"frequency_cm-1": 821, "symmetry": "Au (∥ b)", "relative_intensity": 23, "raman_active": false, "kinetic_energy": "O 79%, V 21%", "motion": "stretches V–O"}, {"frequency_cm-1": 824, "symmetry": "Bg", "relative_intensity": null, "raman_active": true, "kinetic_energy": "O 72%, V 28%", "motion": "stretches V–O antisymmetrically"}, {"frequency_cm-1": 828, "symmetry": "Bu (⊥ b)", "relative_intensity": 4, "raman_active": false, "kinetic_energy": "O 83%, V 16%", "motion": "stretches V–O"}, {"frequency_cm-1": 836, "symmetry": "Au (∥ b)", "relative_intensity": 3, "raman_active": false, "kinetic_energy": "O 72%, V 28%", "motion": "stretches V–O antisymmetrically"}, {"frequency_cm-1": 856, "symmetry": "Au (∥ b)", "relative_intensity": 2, "raman_active": false, "kinetic_energy": "O 82%, V 18%", "motion": "stretches V–O"}, {"frequency_cm-1": 856, "symmetry": "Ag", "relative_intensity": null, "raman_active": true, "kinetic_energy": "O 86%", "motion": "stretches V–O"}, {"frequency_cm-1": 863, "symmetry": "Bg", "relative_intensity": null, "raman_active": true, "kinetic_energy": "O 88%", "motion": "stretches V–O"}, {"frequency_cm-1": 865, "symmetry": "Au (∥ b)", "relative_intensity": 0, "raman_active": false, "kinetic_energy": "O 80%, V 20%", "motion": "stretches V–O"}, {"frequency_cm-1": 870, "symmetry": "Bu (⊥ b)", "relative_intensity": 0, "raman_active": false, "kinetic_energy": "O 90%", "motion": "stretches V–O symmetrically"}, {"frequency_cm-1": 877, "symmetry": "Bg", "relative_intensity": null, "raman_active": true, "kinetic_energy": "O 81%, V 19%", "motion": "stretches V–O"}, {"frequency_cm-1": 885, "symmetry": "Ag", "relative_intensity": null, "raman_active": true, "kinetic_energy": "O 85%", "motion": "stretches V–O"}, {"frequency_cm-1": 892, "symmetry": "Bu (⊥ b)", "relative_intensity": 8, "raman_active": false, "kinetic_energy": "O 74%, V 26%", "motion": "stretches V–O antisymmetrically"}, {"frequency_cm-1": 894, "symmetry": "Bg", "relative_intensity": null, "raman_active": true, "kinetic_energy": "O 72%, V 28%", "motion": "stretches V–O antisymmetrically"}, {"frequency_cm-1": 947, "symmetry": "Ag", "relative_intensity": null, "raman_active": true, "kinetic_energy": "O 80%, V 20%", "motion": "stretches V–O"}, {"frequency_cm-1": 962, "symmetry": "Bu (⊥ b)", "relative_intensity": 9, "raman_active": false, "kinetic_energy": "O 78%, V 22%", "motion": "stretches V–O"}, {"frequency_cm-1": 966, "symmetry": "Au (∥ b)", "relative_intensity": 18, "raman_active": false, "kinetic_energy": "O 79%, V 21%", "motion": "stretches V–O"}, {"frequency_cm-1": 972, "symmetry": "Bg", "relative_intensity": null, "raman_active": true, "kinetic_energy": "O 75%, V 25%", "motion": "stretches V–O antisymmetrically"}]}, "ground_state": {"method": "r²SCAN+U", "program": "dft", "energy_above_hull_meV_per_atom": 0, "magnetic_order": "antiferromagnetic", "kind_of_order_is_decided_in_this_method": false}, "notes_on_the_results": {"notes": ["The Born charges, as means over directions and each element's atoms, are 2.40 for Ni, 4.00 for V and −1.83 for O.", "The remaining notes are on the crystal's structure and ground state.", "The magnetic order is undecided, since the lowest states are too close to rank with confidence."]}, "run_times": {"this_property": ["r²SCAN+U finite-difference Γ-point phonons with their ground state (44 atoms, 36 k-points, spin-polarised): 4.1 h on 16 vCPUs (AMD EPYC).", "r²SCAN+U single point with Berry-phase polarisation, 67 runs (44 atoms, 60 k-points, spin-polarised): 7.3 to 12 min each on 16 vCPUs, summing to 11 h.", "HSE06 single point (44 atoms, 12 k-points, spin-polarised): 7.0 min on 16 vCPUs (AMD EPYC).", "HSE06 DFPT permittivity and Born charges with their ground state (44 atoms, 12 k-points, spin-polarised): 37 min on 32 vCPUs (AMD EPYC).", "Together these used 263 vCPU-hours."]}}